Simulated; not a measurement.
{"formula": "Ca3SiH2", "space_group": "Cmcm", "property": "electric field gradients and quadrupole couplings", "method": {"name": "r²SCAN", "program": "dft", "known_error": "In our tests on 74 crystals, 83 quadrupole couplings of various elements lay typically 10% from the measured ones, and within 25% four times in five, though small ones can be far off."}, "notes": ["The gradients are for atoms at rest. Vzz is the tensor's principal value of largest size. A coupling is the size of eQVzz/h, for the isotope's tabulated quadrupole moment Q (Stone, IAEA, INDC(NDS)-0833, 2021). A site's number counts its element's sites in the structure's order.", "Our tests had no ²H."], "values": {"sites": {"Ca1": {"Vzz_1e21_V_per_m2": 2.44, "asymmetry": 0.39, "Vzz_axis": "along a", "isotope": "43Ca", "quadrupole_coupling_size_MHz": 2.4, "highest_NQR_line_MHz": 0.507}, "Ca2": {"Vzz_1e21_V_per_m2": 3.19, "asymmetry": 0.32, "Vzz_axis": "at 83° to the line to its nearest atom, an H", "isotope": "43Ca", "quadrupole_coupling_size_MHz": 3.15, "highest_NQR_line_MHz": 0.668}, "Si": {"Vzz_1e21_V_per_m2": -2.01, "asymmetry": 0.18}, "H": {"Vzz_1e21_V_per_m2": -0.062, "asymmetry": 0.03, "isotope": "2H", "quadrupole_coupling_size_MHz": 0.0043, "highest_NQR_line_MHz": 0.0033}}}, "structure": {"cell": {"a": 8.691, "b": 11.344, "c": 4.932}, "sites": [["Ca", "4c", 0, 0.1115, 0.25], ["Ca", "8g", 0.1995, 0.3819, 0.25], ["Si", "4c", 0, 0.7029, 0.25], ["H", "8e", 0.1564, 0, 0]], "relaxed_in": "r²SCAN", "starting_structure": "a calculated one, made by putting other elements into a structure from the Materials Project or the Crystallography Open Database and relaxing it with the learned potential PET-OMat"}, "ground_state": {"method": "r²SCAN", "program": "dft", "energy_above_hull_meV_per_atom": 25, "magnetic_order": "none"}, "notes_on_the_results": {"notes": ["The remaining notes are on the crystal's structure and ground state.", "At its size, the gap in r²SCAN is typically 20 to 40% too narrow, by our tests, and can be under half the real one."]}, "run_times": {"this_property": ["r²SCAN single point with electric field gradients (12 atoms, 192 k-points): 9 s on 4 vCPUs (Intel Xeon)."]}}